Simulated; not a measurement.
{"formula": "BiMn2ScO6", "space_group": "R3", "property": "relaxed structure and formation energy", "method": {"name": "r²SCAN+U (U = 1.7 eV on Mn)", "program": "dft", "known_error": "On oxides and halides with a U in our tests, it missed measured formation enthalpies by 0.03 eV per atom and volumes by 1% on average. Its competing phases and elements may have used any of our builds. Put on one zero, their energies agreed within 0.13 meV per atom in nine of ten, but about one magnetic run in fifty ended in another state."}, "notes": ["A learned potential took the relaxation's first steps, and DFT finished it. No distortion of lower symmetry was looked for, except any that an order of spins or orbitals brings, so the crystal may be unstable against one.", "The values with spin–orbit coupling rest on a further run, with no atom moved and the spins started along c. All the others leave it out. In our tests on four compounds of Pb, formation energies lay 0.12 eV per atom below measured enthalpies on average without the coupling, and 0.03 below with it.", "The hull is built from a list of measured and predicted phases of these elements, in the same method. Most of those were relaxed by a learned potential and then loosely by DFT, which in a few left the potential's cell as it was.", "The energies of the metals with a U, and of O₂, F₂ and Cl₂, each have a shift that is fitted to measured formation enthalpies.", "A label such as Mn1 counts that element's sites, in the structure's order.", "Our list of phases has no other structure of this formula, so none was compared.", "In our tests on oxides of divalent Mn or Ni, the gap in r²SCAN with a U was mostly too narrow, by up to 1.8 eV.", "r²SCAN+U can choose the wrong magnetic order, or give one to a crystal that really has none."], "values": {"formation_energy_eV_per_atom": -2.278, "energy_above_hull_meV_per_atom": 74, "band_gap_eV": 0.64, "gap_is_direct": false, "least_direct_gap_eV": 1.01, "density_g_per_cm3": 6.52, "volume_Å3_per_atom": 11.71, "magnetic_order": "ferromagnetic", "kind_of_order_is_decided_in_this_method": true, "net_moment_μB_per_formula_unit": 8.0, "formation_energy_with_spin_orbit_eV_per_atom": -2.228, "band_gap_with_spin_orbit_eV": 0.63, "dimensions_of_bonding": 3, "is_polar": true, "nearest_neighbours_Å": {"Mn–O": 1.91, "Sc–O": 2.12, "Bi–O": 2.35}, "neighbours": {"Bi": "6 O (3 at 2.35 and 3 at 2.40 Å)", "Mn1": "6 O (3 at 1.91 and 3 at 1.98 Å) [MnO₆ octahedron, angles 83 to 97°]", "Mn2": "6 O (3 at 2.08 and 3 at 2.19 Å) [MnO₆ octahedron, angles 77 to 101°]", "Sc": "6 O (3 at 2.12 and 3 at 2.16 Å)", "O1": "2 Mn at 1.98 and 2.08 Å, 1 Sc at 2.12 Å and 1 Bi at 2.40 Å", "O2": "2 Mn at 1.91 and 2.19 Å, 1 Sc at 2.16 Å and 1 Bi at 2.35 Å"}, "shortest_distances_of_other_pairs_Å": {"Mn–Sc": 2.99, "Bi–Mn": 3.05, "Bi–Sc": 3.75, "Mn–Mn": 3.79}, "lowest_mixture_of_other_formulas": [{"formula": "MnScO3", "space_group": "P6_3cm", "share_of_atoms": 0.5, "formation_energy_eV_per_atom": -2.998, "structure_is_from": "the Materials Project"}, {"formula": "Bi2O3", "space_group": "P2_1/c", "share_of_atoms": 0.2, "formation_energy_eV_per_atom": -1.373, "structure_is_from": "the Materials Project"}, {"formula": "BiMn2O5", "space_group": "Pbam", "share_of_atoms": 0.16, "formation_energy_eV_per_atom": -1.814, "structure_is_from": "the Materials Project"}, {"formula": "Mn3O4", "space_group": "I4_1/amd", "share_of_atoms": 0.14, "formation_energy_eV_per_atom": -2.061}], "energy_above_that_mixture_meV_per_atom": 74}, "structure": {"cell": {"a": 5.363, "c": 14.109}, "sites": [["Bi", "3a", 0, 0, 0], ["Mn", "3a", 0, 0, 0.2163], ["Mn", "3a", 0, 0, 0.7285], ["Sc", "3a", 0, 0, 0.5163], ["O", "9b", 0.0516, 0.6829, 0.7958], ["O", "9b", 0.0907, 0.3383, 0.2873]], "relaxed_in": "r²SCAN+U (U = 1.7 eV on Mn)", "before_relaxation": {"source": "a calculated one from the Alexandria database", "space_group": "R3", "cell": {"a": 5.423, "c": 14.337}, "sites": [["Bi", "3a", 0, 0, 0], ["Mn", "3a", 0, 0, 0.2147], ["Mn", "3a", 0, 0, 0.7259], ["Sc", "3a", 0, 0, 0.515], ["O", "9b", 0.0481, 0.6815, 0.7941], ["O", "9b", 0.0888, 0.3421, 0.2856]]}}, "notes_on_the_results": {"notes": ["Through its 6 O, Bi shares a face with 1 Mn, edges with 3 Mn, and corners with 3 Mn and 6 Sc. Through its 6 O, Mn1 shares a face with 1 Bi, edges with 3 Sc, and corners with 3 Bi and 6 Mn (Mn–O–Mn 137 to 153°). Through its 6 O, Mn2 shares a face with 1 Sc, edges with 3 Bi, and corners with 6 Mn (Mn–O–Mn 137 to 153°) and 3 Sc. Through its 6 O, Sc shares a face with 1 Mn, edges with 3 Mn, and corners with 6 Bi and 3 Mn.", "The formation energy is relative to rhombohedral Bi, Mn's fitted energy, hcp Sc (ferromagnetic in r²SCAN, unlike the real metal; the moments lower that metal by about 40 meV per Sc atom) and O₂'s fitted energy.", "Occupations of the d shells' natural orbitals, out of 1 for each spin, with U = 1.7 eV on Mn: Mn1, majority 0.99 × 3, 0.58 × 2 and minority 0.26 × 2, 0.11 × 2, 0.10; Mn2, majority 0.99 × 3, 0.93 × 2 and minority 0.11 × 2, 0.04 × 3.", "The band gap is indirect, from the zone-boundary point k = (0.5, 0, 0.5) to the zone-boundary point k = (0, 0.5, 1). Both edges of the gap belong to the majority spin. The least direct gap within one spin lies at a point near k = (0.41, 0.12, 0.34). Here k is in the reciprocal axes of the conventional cell."]}, "run_times": {"relaxation_and_ground_state": ["The learned potential PET-OMat, first guess at the structure, which DFT may not use (10 atoms): 10 s on 4 vCPUs (AMD EPYC).", "r²SCAN+U single point, 7 runs (spin-polarised): from 11 s (10 atoms, 100 k-points, light settings) to 32 s (10 atoms, 7×7×7 k-mesh) on 4 vCPUs (Intel Xeon), summing to 2.5 min.", "r²SCAN+U single point, 7 runs (spin-polarised): from 9 s (10 atoms, 400 k-points) to 28 s (20 atoms, 168 k-points) on 16 vCPUs, summing to 2.1 min.", "r²SCAN+U relaxation, 3 runs (spin-polarised): from 12 s (10 atoms, 196 k-points, 8 steps) to 20 s (10 atoms, 98 k-points, 9 steps) on 16 vCPUs, summing to 50 s.", "r²SCAN+U single point with band energies, 2 runs (10 atoms, 7×7×7 k-mesh, spin-polarised): 13 s (bands at 29 k-points) and 17 s (bands at 175 k-points) on 16 vCPUs.", "r²SCAN+U single point with band energies (10 atoms, 100 k-points, bands at 17 k-points, spin-polarised): 27 s on 4 vCPUs (Intel Xeon).", "r²SCAN+U+SOC single point with band energies (10 atoms, 100 k-points, bands at 17 k-points): 14 s on 16 vCPUs (AMD EPYC).", "Together these used 71 vCPU-minutes."]}}